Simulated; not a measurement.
{"formula": "CaPt3P", "space_group": "P4/nmm", "property": "electron–phonon coupling and superconductivity", "method": {"name": "Harmonic phonons and their coupling to the electrons by linear response in r²SCAN, without spin–orbit coupling, and then the isotropic Eliashberg equations, with an assumed μ* of 0.13, the conventional value (arXiv:cond-mat/9604124), which we take at the phonons' root mean square energy", "program": "our DFT code", "known_error": "In our tests on 39 superconductors it gave 0.3 to 5.5 times the measured transition temperature, and typically 1.3 times, on 20 its λ was typically 1.5 times the value inferred from experiment, and a few metals that hardly superconduct, or don't, got transitions of up to 12 K."}, "notes": ["The mesh of phonons stands for a supercell 11 Å wide. The electrons' smearing of 0.4 eV, with which the phonons were calculated, can hide a weak charge-density wave. For the sums over the Fermi surface, the phonons and their coupling were interpolated onto a much denser mesh.", "Spin–orbit coupling is left out, which may matter with Pt.", "Our own script gets the gap at 0 K, which is Δ and not 2Δ, from the isotropic transition by Mitrović's fit, the coherence length from that gap, and the penetration depth from λ and the plasma energy, as means over directions for a crystal without defects."], "caution": "Some of these results are doubtful; see the notes after them.", "structure": {"origin_choice": 2, "cell": {"a": 5.693, "c": 5.431}, "sites": [["Ca", "2a", 0.75, 0.25, 0], ["Pt", "2c", 0.25, 0.25, 0.1369], ["Pt", "4e", 0, 0, 0.5], ["P", "2c", 0.25, 0.25, 0.7317]], "relaxed_in": "r²SCAN", "starting_structure": "a calculated one from the Materials Cloud three-dimensional crystals database, as copied in the data set Massive Atomic Diversity"}, "values": {"electron_phonon_coupling_lambda": 1.15, "lambda_by_the_element_that_moves": {"Ca": 0.07, "Pt": 1.01, "P": 0.06}, "three_lowest_branches_share_of_lambda_percent": 31, "most_strongly_coupled_share_of_the_zone_that_gives_half_of_lambda_percent": 37, "superconducting_temperature_K": 7.5, "superconducting_temperature_at_other_mu_star_K": {"0.10": 8.7, "0.16": 6.3}, "superconducting_temperature_anisotropic_K": 8.2, "superconducting_temperature_by_mcmillans_formula_K": 7.5, "superconducting_temperature_by_allen_and_dynes_formula_K": 8.1, "superconducting_gap_meV": 1.3, "gap_spread_percent": 73, "london_penetration_depth_nm": 78, "coherence_length_nm": 36, "sommerfeld_coefficient_with_phonon_enhancement_mJ_per_K2_per_mol_of_formula_units": 11, "states_of_both_spins_at_fermi_level_per_eV_per_atom": 0.43, "plasma_energy_eV": 3.7, "root_mean_square_fermi_speed_1e6_m_per_s": 0.47, "coupling_weighted_logarithmic_mean_phonon_energy_meV": 8.7, "coupling_weighted_root_mean_square_phonon_energy_meV": 12, "lambda_times_mean_square_phonon_energy_meV2": 180, "phonon_energy_below_which_half_of_lambda_lies_meV": 7.5, "highest_phonon_energy_meV": 58}, "measured": ["Measured: superconducting temperature 6.6 K (antiperovskite-based tetragonal)."], "ground_state": {"method": "r²SCAN", "program": "our DFT code", "energy_above_hull_meV_per_atom": 0, "magnetic_order": "none"}, "notes_on_the_results": {"notes": ["The anisotropic transition temperature is from equations that let the gap vary over the Fermi surface, and follow the density of states away from the Fermi level. At a quarter of that temperature, the middle 90% of the states at the Fermi level have gaps of 0.73 to 1.70 meV, a spread of 73% of their mean.", "With an eighth of the points on the mesh for the Fermi surface, λ comes out 3% lower, and the transition 0.4 K lower. The full mesh's density of states is within 3% of the converged one. The phonons' own mesh wasn't refined. At q = (0.5, 0, 0) and q = (0.5, 0, 0.5) in the reciprocal axes of the cell that is given, where a distortion would double the primitive cell, the phonons are merely interpolated, so an instability there could be missed.", "The remaining notes are on the crystal's structure and ground state.", "An estimate puts this formula's other structure higher. It rests on a stored DFT result in VASP's r²SCAN, shifted by a fit to the scale of our DFT code's r²SCAN. Only the shift depends on a structure that a learned potential relaxed."]}, "run_times": {"this_property": ["Our DFT code, r²SCAN single point, 2 runs (10 atoms): 7 s (48 k-points) and 15 s (490 k-points) on 4 vCPUs (AMD EPYC).", "Our DFT code, r²SCAN relaxation (10 atoms, 250 k-points, 2 steps): 7 s on 16 vCPUs (AMD EPYC).", "Our DFT code, r²SCAN DFPT electron–phonon coupling with its ground state, Boltzmann resistivity and Eliashberg equations (10 atoms, 216 k-points, 8-point q-mesh, 4,096-point fine k- and q-mesh): 22 min on 60 vCPUs (Intel Xeon).", "Together these used 23 vCPU-hours."]}}